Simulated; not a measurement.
{"formula": "Au8Al2Si", "space_group": "Immm", "property": "optical response and colour of a metal", "method": {"name": "r²SCAN", "program": "dft", "known_error": "In our tests on 21 metals, its reflectance near 633 nm missed the measured one by 4 percentage points in the median, but by 19 to 28 in copper, TiN and AuAl₂, and in an earlier test by 38 in VN."}, "notes": ["The spectrum is that of independent particles, without local fields or spin–orbit coupling. The free electrons' damping isn't calculated, but taken as 0.1 eV. The transitions between bands are smeared by 0.1 eV, and their lifetimes, which would smooth peaks and dips, are left out.", "A reflectance is a flat surface's at normal incidence, and the colour is that of its mirror reflection in daylight. They and ε are means over polarisations. The film is free-standing and has that mean ε, and the sunlight is AM1.5G. The sphere is far smaller than the wavelength, and a value for a range is a mean over photon energy.", "r²SCAN puts the filled d bands of Au too high, so any transitions from them begin too low, in a true metal by some tenths of an eV.", "The lowest plasmon is taken as the first energy at which ε₁ rises through zero with an ε₂ under 2, or under 5 if that zero is sharp. The strongest peak of energy loss can lie far higher. Over 8 eV ε₁ often grazes zero, so the plasmon can be many eV wide, and another zero could have counted. Its energy hasn't been tested against measurement."], "structure": {"cell": {"a": 4.307, "b": 6.354, "c": 13.858}, "sites": [["Au", "4g", 0, 0.2646, 0], ["Au", "4i", 0, 0, 0.199], ["Au", "8l", 0, 0.2392, 0.3663], ["Al", "4j", 0.5, 0, 0.3277], ["Si", "2b", 0, 0.5, 0.5]], "relaxed_in": "r²SCAN", "starting_structure": "a calculated one from the Alexandria database"}, "values": {"unscreened_plasma_energy_of_free_electrons_eV": 6.24, "least_unscreened_plasma_energy_over_polarisations_eV": 5.41, "polarisation_of_plasmon_and_onset": "along a", "lowest_plasmon_eV": 12.52, "interband_onset_eV": null, "reflectance_percent": {"450 nm": 61, "550 nm": 64, "633 nm": 66, "650 nm": 66}, "permittivity_at_633_nm": {"ε1": -11, "ε2": 19}, "interband_ε2": {"0.5 eV": 73, "0.75 eV": 63, "1 eV": 40, "1.25 eV": 27, "1.5 eV": 21, "2 eV": 18, "3 eV": 10, "5 eV": 4.6}, "plasmonic_quality_−ε1/ε2_at_633_nm": 0.58, "colour_CIELAB": {"L*": 84, "a*": 1, "b*": 2, "C*": 2}, "sunlight_absorbed_by_an_opaque_piece_percent": 28, "daylight_through_a_10_nm_film_percent": 24, "width_of_hyperbolic_range_eV": 0.0, "absorption_of_a_small_sphere_in_water_um2_per_um3": {"400 to 700 nm": 17, "700 to 1350 nm": 3.6}, "mean_interband_ε2_from_800_to_2500_nm": 43}, "ground_state": {"method": "r²SCAN", "program": "dft", "energy_above_hull_meV_per_atom": 67, "magnetic_order": "none"}, "notes_on_the_results": {"notes": ["The free electrons' plasma energy is 6.24 eV (6.9 along a, 6.4 along b and 5.4 along c). The plasmon is given for light polarised along a, where the crystal conducts best. That polarisation's ε₁ first rises through zero at 5.66 eV, but with an ε₂ of 4.3 that is too damped to count as a plasmon. With such a loss a zero counts only if its width is under a fifth of its energy, and this one's width is more than that energy. The lowest zero that is sharp, or has little loss, is the plasmon at 12.52 eV.", "For light polarised along a, the ε₂ of the transitions between bands is already over 1 at 0.3 eV, the lowest energy that is looked at, so no onset is given. A clear window, in which it stays under 1 just above the plasmon, is looked for only where the plasmon lies under 5 eV.", "At 633 nm, depending on the polarisation, it reflects 63% along a, 65% along b and 69% along c, a contrast of 6 points.", "The absorption of a small sphere of it in water has no strong, clear peak between 0.5 and 5 eV, but rises to 94 μm² per μm³ by 5 eV. The sphere's plasmon needs ε₁ near −3.5 and a small ε₂.", "From 5.62 eV to 6.53 eV, ε₁ is negative for one polarisation and positive for another, and that is the widest of several such stretches. But to count as hyperbolic it has to be larger in size than ε₂ in both, and no such range is 0.05 eV wide. Within that stretch it comes nearest at 6.12 eV, where ε is 0.75 + 4.3i along a, −0.27 + 4.8i along b and 0.45 + 4.7i along c."]}, "run_times": {"this_property": ["r²SCAN single point with independent-particle optics (11 atoms, 320 k-points, 160-point k-mesh for the optics, 140 bands, k·p interpolation between the k-points): 2.1 min on 4 vCPUs (Intel Xeon)."]}}